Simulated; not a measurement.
{"subject": "A step of wet etching: the Ge–Si bond of GeH(OH)₂–SiH₃, attacked in water by H₂O₂ with F⁻, as an oxidant, with 3 further water molecules", "context": "The cluster is a free molecule that stands for one site of SiGe, with no lattice to hold it. The etchant is met in buffered HF with H₂O₂. Clusters and etchants are crossed systematically, so this needn't be a workable etch, and one step's rate isn't a film's etch rate.", "cluster_smiles": "[OH][GeH:1]([OH])[SiH3:2]", "etchant_smiles": "[OH:3][OH:4].[F-]", "numbered_atoms": "1 is the centre, 2 leaves it, and 3 or an atom like it attacks, and parts from 4. Protons on N, O, S and halogens are free to move, so the names are of the starting forms.", "total_charge": -1, "method": {"search": "A learned potential (OrbMol-v2), with a correction for the solvent that we fitted to DFT, searched at random for the complexes, intermediates and saddles, with protons passing directly or by way of the other molecules. It kept only paths on which the named etchant breaks the named bond, though a water may bind the centre too, and which leave the cluster's other bonds whole. So an attack by another of the molecules, on another bond or on a capping group may be faster. Most of that search ran on a quicker network that we taught to copy the potential, which then refined the lowest. A further search sought only a 1,2-shift, in which the oxidant's O binds one end of the bond, and the other end moves on to it as the oxidant splits. All structures are closed shells, so no path by way of radicals, or of the solid's own electrons and holes, was searched.", "structures_and_vibrations": "B3LYP-D4 in PySCF, in a C-PCM continuum of water with SMD's radii (but at least 2 Å for metals), then converged the lowest candidates, followed each saddle downhill to both its ends by relaxations in short steps, and gave the vibrations, by differences of its forces. Its basis is def2-SVP on H to F, and def2-TZVP on heavier atoms without the main groups' f functions, with diffuse functions on N, chalcogens and halogens. Every structure, vibration and energy here is from DFT or beyond. ", "energies": "Final energies are single points by PySCF, in the def2-TZVPD basis with density fitting, in SMD's continuum of water at 25 °C, with SMD18's radii for Br and I and at least 2 Å for each metal. Elements past Kr have def2's scalar-relativistic core potentials, and there is no other relativity, no spin–orbit coupling and no counterpoise correction. The second continuum is C-PCM, with 1.2 times the van der Waals radii (1.32 Å for H, and at least 2.4 Å for metals) and no surface tensions. The values in a vacuum are on the same structures. There most ions with two or more negative charges don't bind their last electrons, which only the basis holds in. CCSD(T) is a composite estimate of its basis limit in a vacuum, with ωB97M-V's solvation energy added: Hartree–Fock in quadruple zeta, MP2's correlation extrapolated from triple and quadruple zeta (both by PySCF), and Psi4's DLPNO-CCSD(T) less its local MP2 in triple zeta, with its normal cut-offs, but for a tight one on pairs and looser ones on triples. The bases are jun-cc-pV(n+d)Z for H, B to F and Al to Cl, cc-pwCVnZ for the d block, and aug-cc-pwCVnZ less its highest diffuse shell for the heavier p block, with core potentials from Cu on. The d block's outer cores and the heavier p block's d shells are correlated, and other cores are frozen. On 14 small reactions of ours, the local approximation was 0.014 eV (0.6% of their mean size) from canonical CCSD(T) on average, and at most 0.04 eV (3%), and bound every complex a little too weakly.", "charges_and_bond_orders": "Charges, Wiberg's bond orders (both in intrinsic atomic orbitals) and frontier levels are ωB97M-V's in SMD. Atoms are numbered by their lines in that point's own structure, and angles are in degrees.", "free_energies": "A free energy adds to each method's energy the zero-point and thermal terms of a rigid rotor and harmonic oscillator, with Grimme's free-rotor entropy for soft modes, at 1 mol/L. Each state is the lowest arrangement that was found for it, with no symmetry number or entropy of conformers, so values are for one bond. Changes of conformer and of hydrogen bonds, the moves of protons away from an intermediate's centre or within the reactants' and products' complexes, and a metal's uptake of water are all taken to be fast.", "barriers_and_rates": "The barrier is the largest rise in free energy along the path, from the separate reactants, their complex, or any intermediate that is reached before that rise's top. B3LYP-D4, with estimated thermal terms, judges which minima off the path are so reached. But where such a minimum seemed deep enough to raise the barrier, and its way in lay within about 30 kJ/mol of that top, ωB97M-V at 25 °C settles it for all methods. Every method's barrier is along the path that is lowest by ωB97M-V, which needn't be its own lowest. Rates are Eyring's, with no tunnelling or recrossing. The continuum is that of pure water at 25 °C at every temperature, which is a rough stand-in for a hot or concentrated bath, and its own entropy is counted in the energy. Bringing molecules together costs a gas's entropy here, so a barrier from the separate reactants probably grows too fast with temperature, by roughly 15 kJ/mol in 100 K, and these rates give no reliable activation energy."}, "known_errors": "These calculations missed their check against measurements, in every method. On 31 measured rates of molecules in water, ωB97M-V's barriers are 13 kJ/mol (17%) off on average, which is over a hundredfold in rate. It orders 49 of 53 clearly different pairs of molecules' rates rightly, but its differences are about as far off as the measured ones are large. Against 19 etch rates of Si, Ge and their compounds, each taken as one site's barrier, it's 27 kJ/mol (30%) off, and orders only 16 of 21 clear pairs rightly, so it doesn't predict selectivities. Its 22 activation energies are 30 kJ/mol (51%) too low on average. No molecule tested an oxidation, fluoride's attack on Si, or any bond of Si or Ge but Si–O, and nothing tested HfO₂, ZrO₂, a low-k film or any III–V compound but AlN. For bonds of Ge, ωB97M-V rightly makes SiGe slower than Si in TMAH, but with a barrier 40 kJ/mol (46%) too high. That of Ge in H₂O₂ is 57 (83%) too high, which wrongly makes it slower than Si there, though it really etches far faster. In our oxidations by peroxides, ωB97M-V is on average 14 kJ/mol (about 12% of the barrier) above CCSD(T) at 100 highest saddles whose O–O is over 1.7 Å, by up to 49, but on average level with it at 292 shorter ones. So a barrier with a long O–O is probably too high, and its choice between two mechanisms with unlike O–O lengths is unreliable. The products' complex is the lowest oxidised form that was found, which may lie further steps beyond the last saddle. In our own tests, three new searches in place of the one, with an earlier and less thorough way of following them up, moved 102 barriers by 4 kJ/mol (6%) on average, 13 of them by over 10, and by at most 26. Converging and vibrating the structures again in a triple-zeta basis on every atom moved 21 smaller cases' barriers by 1.2 kJ/mol (1.4%) on average, and by at most 4. The forces leave out the grid's response. Adding it, on a finer grid, moved 34 structures' free energies by 0.3 kJ/mol on average (0.4% of a typical barrier), and by at most 3.", "separate_reactants": {"about": "The zero of every level is the cluster alone at 1 mol/L, and the etchant together with its waters at 1 mol/L, each in the continuum. That leaves out the coming together of F⁻ and H₂O₂ from a dilute bath, whose free energy is −6 kJ/mol by ωB97M-V at 1 mol/L, from three waters round each. The etchant's waters are arranged as in a further search, for forms with fewer hydrogen bonds, whose softer vibrations lower the free energy. ", "cluster": {"centre": "Ge2", "centre's_charge": 1.02, "centre's_neighbours": [{"atoms": "Ge2–Si4", "group": "SiH₃, which leaves", "length_ang": 2.389, "bond_order": 0.96, "charge": 0.44}, {"atoms": "Ge2–O1", "group": "OH", "length_ang": 1.821, "bond_order": 0.75, "charge": -0.89, "hydrogen_bonds_accepted": 0, "angle_from_the_leaving_atom": 106}, {"atoms": "Ge2–O3", "group": "OH", "length_ang": 1.821, "bond_order": 0.75, "charge": -0.89, "hydrogen_bonds_accepted": 0, "angle_from_the_leaving_atom": 106}, {"atoms": "Ge2–H6", "group": "H", "length_ang": 1.54, "bond_order": 0.91, "charge": -0.11, "angle_from_the_leaving_atom": 122}], "highest_filled_eV": -10.414, "lowest_empty_eV": 0.973}, "etchant_with_its_waters": {"molecules": "H₂O₂ + F⁻ + 3 H₂O", "highest_filled_eV": -10.671, "imaginary_modes_counted_as_real_per_cm": ["10i"]}}, "mechanism": "oxidation in several steps", "lowest_path_found": [{"point": "the reactants' complex", "molecules": "GeSiH₆O₂ + H₂O₂ + F⁻ + 3 H₂O", "free_energy_at_25_C_kJ_per_mol": {"ωB97M-V": 30.5, "PBE0-D3(BJ)": 22.5, "r²SCAN-D4": 17.0, "LC-ωPBE-D3(BJ)": 34.4, "ωB97M-V in C-PCM": 19.8}, "energy_without_thermal_terms_by_ωB97M-V_kJ_per_mol": -57.7, "centre": "Ge2", "centre's_charge": 1.0, "centre's_neighbours": [{"atoms": "Ge2–Si4", "group": "SiH₃, which leaves", "length_ang": 2.399, "bond_order": 0.94, "charge": 0.41}, {"atoms": "Ge2–O1", "group": "OH", "length_ang": 1.816, "bond_order": 0.75, "charge": -0.87, "hydrogen_bonds_accepted": 1, "angle_from_the_leaving_atom": 110}, {"atoms": "Ge2–O3", "group": "OH", "length_ang": 1.821, "bond_order": 0.75, "charge": -0.86, "hydrogen_bonds_accepted": 1, "angle_from_the_leaving_atom": 110}, {"atoms": "Ge2–H12", "group": "H", "length_ang": 1.535, "bond_order": 0.93, "charge": -0.09, "angle_from_the_leaving_atom": 120}]}, {"point": "saddle 1", "what": "Between the two ends of its descents, Si4–F7 forms.", "unstable_mode_per_cm": "63i", "that_mode_mostly_changes": ["Si4–F7"], "free_energy_at_25_C_kJ_per_mol": {"ωB97M-V": 80.4, "PBE0-D3(BJ)": 76.3, "r²SCAN-D4": 71.4, "LC-ωPBE-D3(BJ)": 85.6, "ωB97M-V in C-PCM": 67.4}, "energy_without_thermal_terms_by_ωB97M-V_kJ_per_mol": -4.8, "centre": "Ge2", "centre's_charge": 0.98, "centre's_neighbours": [{"atoms": "Ge2–Si4", "group": "SiH₃, which leaves", "length_ang": 2.395, "bond_order": 0.95, "charge": 0.46}, {"atoms": "Ge2–O1", "group": "OH", "length_ang": 1.828, "bond_order": 0.73, "charge": -0.86, "hydrogen_bonds_accepted": 1, "angle_from_the_leaving_atom": 114}, {"atoms": "Ge2–O3", "group": "OH", "length_ang": 1.825, "bond_order": 0.74, "charge": -0.86, "hydrogen_bonds_accepted": 1, "angle_from_the_leaving_atom": 110}, {"atoms": "Ge2–H12", "group": "H", "length_ang": 1.541, "bond_order": 0.92, "charge": -0.1, "angle_from_the_leaving_atom": 117}], "other_changing_bonds": [{"atoms": "Si4–F7", "length_ang": 2.732, "bond_order": 0.06}]}, {"point": "intermediate 1", "what": "an intermediate with the bond whole", "molecules": "GeSiH₆O₂F⁻ + H₂O₂ + 3 H₂O", "free_energy_at_25_C_kJ_per_mol": {"ωB97M-V": 26.3, "PBE0-D3(BJ)": 29.1, "r²SCAN-D4": 23.4, "LC-ωPBE-D3(BJ)": 49.8, "ωB97M-V in C-PCM": 8.5}, "energy_without_thermal_terms_by_ωB97M-V_kJ_per_mol": -55.8, "centre": "Ge2", "centre's_charge": 0.67, "centre's_neighbours": [{"atoms": "Ge2–Si4", "group": "SiH₃(F), which leaves", "length_ang": 2.745, "bond_order": 0.54, "charge": 0.86}, {"atoms": "Ge2–O1", "group": "OH", "length_ang": 1.928, "bond_order": 0.61, "charge": -0.83, "hydrogen_bonds_accepted": 2, "angle_from_the_leaving_atom": 111}, {"atoms": "Ge2–O3", "group": "OH", "length_ang": 1.886, "bond_order": 0.69, "charge": -0.85, "hydrogen_bonds_accepted": 1, "angle_from_the_leaving_atom": 116}, {"atoms": "Ge2–H12", "group": "H", "length_ang": 1.588, "bond_order": 0.91, "charge": -0.17, "angle_from_the_leaving_atom": 135}]}, {"point": "held point 1", "what": "No lower saddle was found for this part, in which Ge2–Si4 breaks. In its place this is the structure relaxed with Ge2–Si4 held apart, from which DFT falls to the bonded side when it's let go.", "force_left_on_that_bond_eV_per_ang": 0.11, "free_energy_at_25_C_kJ_per_mol": {"ωB97M-V": 40.9, "PBE0-D3(BJ)": 55.5, "r²SCAN-D4": 45.0, "LC-ωPBE-D3(BJ)": 76.1, "ωB97M-V in C-PCM": 25.1}, "energy_without_thermal_terms_by_ωB97M-V_kJ_per_mol": -36.8, "centre": "Ge2", "centre's_charge": 0.41, "centre's_neighbours": [{"atoms": "Ge2–Si4", "group": "SiH₃(F), which leaves", "length_ang": 4.306, "bond_order": 0, "charge": 1.09}, {"atoms": "Ge2–O1", "group": "OH", "length_ang": 1.972, "bond_order": 0.6, "charge": -0.83, "hydrogen_bonds_accepted": 2, "angle_from_the_leaving_atom": 73}, {"atoms": "Ge2–O3", "group": "OH", "length_ang": 1.923, "bond_order": 0.67, "charge": -0.86, "hydrogen_bonds_accepted": 1, "angle_from_the_leaving_atom": 99}, {"atoms": "Ge2–H12", "group": "H", "length_ang": 1.619, "bond_order": 0.92, "charge": -0.19, "angle_from_the_leaving_atom": 164}]}, {"point": "intermediate 2", "what": "an intermediate with the bond broken and nothing in its place", "molecules": "GeH₃O₂⁻ + SiH₃F + H₂O₂ + 3 H₂O", "free_energy_at_25_C_kJ_per_mol": {"ωB97M-V": 33.7, "PBE0-D3(BJ)": 45.9, "r²SCAN-D4": 34.0, "LC-ωPBE-D3(BJ)": 70.6, "ωB97M-V in C-PCM": 17.4}, "energy_without_thermal_terms_by_ωB97M-V_kJ_per_mol": -50.2, "centre": "Ge2", "centre's_charge": 0.46, "centre's_neighbours": [{"atoms": "Ge2–Si4", "group": "SiH₃(F), which leaves", "length_ang": 5.301, "bond_order": 0, "charge": 1.07}, {"atoms": "Ge2–O1", "group": "OH", "length_ang": 1.93, "bond_order": 0.67, "charge": -0.87, "hydrogen_bonds_accepted": 1, "angle_from_the_leaving_atom": 89}, {"atoms": "Ge2–O3", "group": "OH", "length_ang": 1.942, "bond_order": 0.65, "charge": -0.87, "hydrogen_bonds_accepted": 1, "angle_from_the_leaving_atom": 57}, {"atoms": "Ge2–H12", "group": "H", "length_ang": 1.645, "bond_order": 0.84, "charge": -0.21, "angle_from_the_leaving_atom": 34}]}, {"point": "held point 2", "what": "No lower saddle was found for this part, in which Si4–O6 forms and H19 moves from O6 to O1. In its place this is the structure relaxed with Si4–O6 held apart, from which DFT falls to the bonded side when it's let go.", "force_left_on_that_bond_eV_per_ang": 0.12, "free_energy_at_25_C_kJ_per_mol": {"ωB97M-V": 36.0, "PBE0-D3(BJ)": 51.3, "r²SCAN-D4": 39.2, "LC-ωPBE-D3(BJ)": 72.1, "ωB97M-V in C-PCM": 25.5}, "energy_without_thermal_terms_by_ωB97M-V_kJ_per_mol": -38.9, "centre": "Ge2", "centre's_charge": 0.43, "centre's_neighbours": [{"atoms": "Ge2–Si4", "group": "SiH₃(F), which leaves", "length_ang": 6.059, "bond_order": 0, "charge": 1.1}, {"atoms": "Ge2–O1", "group": "OH", "length_ang": 1.94, "bond_order": 0.65, "charge": -0.86, "hydrogen_bonds_accepted": 1, "angle_from_the_leaving_atom": 14}, {"atoms": "Ge2–O3", "group": "OH", "length_ang": 1.959, "bond_order": 0.63, "charge": -0.86, "hydrogen_bonds_accepted": 1, "angle_from_the_leaving_atom": 82}, {"atoms": "Ge2–H12", "group": "H", "length_ang": 1.626, "bond_order": 0.89, "charge": -0.2, "angle_from_the_leaving_atom": 93}], "other_changing_bonds": [{"atoms": "Si4–O6", "length_ang": 3.366, "bond_order": 0.03}]}, {"point": "intermediate 3", "what": "an intermediate with the bond broken and nothing in its place", "molecules": "SiH₄O₂F⁻ + GeH₄O₂ + 3 H₂O", "free_energy_at_25_C_kJ_per_mol": {"ωB97M-V": 12.2, "PBE0-D3(BJ)": 28.3, "r²SCAN-D4": 13.8, "LC-ωPBE-D3(BJ)": 50.6, "ωB97M-V in C-PCM": -7.6}, "energy_without_thermal_terms_by_ωB97M-V_kJ_per_mol": -79.7, "centre": "Ge2", "centre's_charge": 0.45, "centre's_neighbours": [{"atoms": "Ge2–Si4", "group": "SiH₃(F)(O), which leaves", "length_ang": 5.18, "bond_order": 0, "charge": 1.07}, {"atoms": "Ge2–O1", "group": "OH", "length_ang": 1.906, "bond_order": 0.72, "charge": -0.86, "hydrogen_bonds_accepted": 1, "angle_from_the_leaving_atom": 84}, {"atoms": "Ge2–O3", "group": "OH₂", "length_ang": 2.1, "bond_order": 0.46, "charge": -0.7, "hydrogen_bonds_accepted": 0, "angle_from_the_leaving_atom": 40}, {"atoms": "Ge2–H12", "group": "H", "length_ang": 1.613, "bond_order": 0.94, "charge": -0.18, "angle_from_the_leaving_atom": 127}]}, {"point": "held point 3", "what": "No lower saddle was found for this part, in which Si4–F7 breaks and H13 moves from O3 to F7. In its place this is the structure relaxed with Si4–F7 held apart, from which DFT falls to the bonded side when it's let go.", "force_left_on_that_bond_eV_per_ang": 0.04, "free_energy_at_25_C_kJ_per_mol": {"ωB97M-V": 52.5, "PBE0-D3(BJ)": 63.7, "r²SCAN-D4": 52.0, "LC-ωPBE-D3(BJ)": 85.5, "ωB97M-V in C-PCM": 32.1}, "energy_without_thermal_terms_by_ωB97M-V_kJ_per_mol": -23.1, "centre": "Ge2", "centre's_charge": 0.45, "centre's_neighbours": [{"atoms": "Ge2–Si4", "group": "SiH₃(O), which leaves", "length_ang": 4.867, "bond_order": 0, "charge": 1.0}, {"atoms": "Ge2–O1", "group": "OH", "length_ang": 1.945, "bond_order": 0.65, "charge": -0.82, "hydrogen_bonds_accepted": 2, "angle_from_the_leaving_atom": 74}, {"atoms": "Ge2–O3", "group": "OH", "length_ang": 2.002, "bond_order": 0.56, "charge": -0.8, "hydrogen_bonds_accepted": 1, "angle_from_the_leaving_atom": 49}, {"atoms": "Ge2–H12", "group": "H", "length_ang": 1.622, "bond_order": 0.92, "charge": -0.2, "angle_from_the_leaving_atom": 49}], "other_changing_bonds": [{"atoms": "Si4–F7", "length_ang": 3.279, "bond_order": 0}]}, {"point": "intermediate 4", "what": "an intermediate with the bond broken and nothing in its place", "molecules": "GeH₃O₂⁻ + SiH₄O₂ + HF + 3 H₂O", "free_energy_at_25_C_kJ_per_mol": {"ωB97M-V": 51.0, "PBE0-D3(BJ)": 58.1, "r²SCAN-D4": 44.3, "LC-ωPBE-D3(BJ)": 84.8, "ωB97M-V in C-PCM": 28.0}, "energy_without_thermal_terms_by_ωB97M-V_kJ_per_mol": -30.4, "centre": "Ge2", "centre's_charge": 0.41, "centre's_neighbours": [{"atoms": "Ge2–Si4", "group": "SiH₃(O), which leaves", "length_ang": 6.59, "bond_order": 0, "charge": 1.02}, {"atoms": "Ge2–O1", "group": "OH", "length_ang": 1.931, "bond_order": 0.67, "charge": -0.87, "hydrogen_bonds_accepted": 1, "angle_from_the_leaving_atom": 97}, {"atoms": "Ge2–O3", "group": "OH", "length_ang": 1.973, "bond_order": 0.6, "charge": -0.82, "hydrogen_bonds_accepted": 2, "angle_from_the_leaving_atom": 4}, {"atoms": "Ge2–H12", "group": "H", "length_ang": 1.618, "bond_order": 0.92, "charge": -0.2, "angle_from_the_leaving_atom": 87}]}, {"point": "saddle 2", "what": "Between the two ends of its descents, Ge2–O6 forms, O5–O6 breaks, H18 moves from O8 to O5 and H19 moves from F7 to O8.", "unstable_mode_per_cm": "174i", "that_mode_mostly_changes": ["Ge2–O6", "O5–O6", "O5–H18"], "free_energy_at_25_C_kJ_per_mol": {"ωB97M-V": 82.4, "PBE0-D3(BJ)": 75.1, "r²SCAN-D4": 47.4, "LC-ωPBE-D3(BJ)": 116.9, "ωB97M-V in C-PCM": 57.3}, "energy_without_thermal_terms_by_ωB97M-V_kJ_per_mol": 7.2, "centre": "Ge2", "centre's_charge": 0.66, "centre's_neighbours": [{"atoms": "Ge2–Si4", "group": "SiH₃(O), which leaves", "length_ang": 2.891, "bond_order": 0.32, "charge": 0.87}, {"atoms": "Ge2–O1", "group": "OH", "length_ang": 1.898, "bond_order": 0.67, "charge": -0.87, "hydrogen_bonds_accepted": 1, "angle_from_the_leaving_atom": 109}, {"atoms": "Ge2–O3", "group": "OH", "length_ang": 1.905, "bond_order": 0.65, "charge": -0.86, "hydrogen_bonds_accepted": 1, "angle_from_the_leaving_atom": 110}, {"atoms": "Ge2–O6", "group": "O(O)(Si)", "length_ang": 2.519, "bond_order": 0.16, "charge": -0.57, "hydrogen_bonds_accepted": 0, "angle_from_the_leaving_atom": 36}, {"atoms": "Ge2–H12", "group": "H", "length_ang": 1.6, "bond_order": 0.88, "charge": -0.18, "angle_from_the_leaving_atom": 138}], "other_changing_bonds": [{"atoms": "O5–O6", "length_ang": 1.555, "bond_order": 0.88}, {"atoms": "O5–H18", "length_ang": 1.803, "bond_order": 0.08}, {"atoms": "F7–H19", "length_ang": 1.072, "bond_order": 0.48}, {"atoms": "O8–H19", "length_ang": 1.3, "bond_order": 0.35}], "other_imaginary_modes_counted_as_real_per_cm": ["4i"]}, {"point": "the products' complex", "molecules": "GeSiH₆O₃ + F⁻ + 4 H₂O", "free_energy_at_25_C_kJ_per_mol": {"ωB97M-V": -436.1, "PBE0-D3(BJ)": -422.6, "r²SCAN-D4": -438.5, "LC-ωPBE-D3(BJ)": -426.7, "ωB97M-V in C-PCM": -442.2}, "energy_without_thermal_terms_by_ωB97M-V_kJ_per_mol": -518.4, "centre": "Ge2", "centre's_charge": 1.48, "centre's_neighbours": [{"atoms": "Ge2–Si4", "group": "SiH₃(O), which leaves", "length_ang": 3.178, "bond_order": 0, "charge": 1.02}, {"atoms": "Ge2–O1", "group": "OH", "length_ang": 1.78, "bond_order": 0.8, "charge": -0.9, "hydrogen_bonds_accepted": 0}, {"atoms": "Ge2–O3", "group": "OH", "length_ang": 1.771, "bond_order": 0.82, "charge": -0.9, "hydrogen_bonds_accepted": 0}, {"atoms": "Ge2–O6", "group": "O(Si)", "length_ang": 1.813, "bond_order": 0.66, "charge": -0.98, "hydrogen_bonds_accepted": 1}, {"atoms": "Ge2–H12", "group": "H", "length_ang": 1.52, "bond_order": 0.9, "charge": -0.09}]}], "barrier": {"at_25_C_kJ_per_mol": {"ωB97M-V": 82.4, "PBE0-D3(BJ)": 76.3, "r²SCAN-D4": 71.4, "LC-ωPBE-D3(BJ)": 116.9, "ωB97M-V in C-PCM": 67.4}, "range_over_the_methods_kJ_per_mol": 49.5, "that_range_as_percent_of_ωB97M-V's_barrier": 60, "by_ωB97M-V_it_runs": "from the separate reactants to saddle 2", "its_parts_by_ωB97M-V_kJ_per_mol": {"energy_in_a_vacuum": -96.1, "the_continuum": 103.3, "zero_point_energy": 7.1, "thermal_enthalpy": -10.1, "minus_T_times_entropy": 78.1}, "the_same_rise_by_the_structures'_B3LYP-D4_kJ_per_mol": 63.7}, "rates": [{"celsius": 25, "barrier_by_ωB97M-V_kJ_per_mol": 82.4, "log10_of_the_rate_per_second_with_1_mol_per_L_of_etchant_with_its_parts_together": {"ωB97M-V": -1.6, "PBE0-D3(BJ)": -0.6, "r²SCAN-D4": 0.3, "LC-ωPBE-D3(BJ)": -7.7, "ωB97M-V in C-PCM": 1.0}}, {"celsius": 80, "barrier_by_ωB97M-V_kJ_per_mol": 96.1, "log10_of_the_rate_per_second_with_1_mol_per_L_of_etchant_with_its_parts_together": {"ωB97M-V": -1.4, "PBE0-D3(BJ)": -0.4, "r²SCAN-D4": 0.3, "LC-ωPBE-D3(BJ)": -6.5, "ωB97M-V in C-PCM": 0.9}}], "another_path": {"mechanism": "oxidation in several steps", "points": ["the reactants' complex", {"point": "held point 4", "what": "No lower saddle was found for this part, in which Si4–O10 forms, Ge2–Si4 breaks and H24 moves from O10 to F7. In its place this is the structure relaxed with Ge2–Si4 held apart, from which DFT falls to the bonded side when it's let go.", "force_left_on_that_bond_eV_per_ang": 0.1, "free_energy_at_25_C_kJ_per_mol": {"ωB97M-V": 65.0, "PBE0-D3(BJ)": 78.9, "r²SCAN-D4": 73.8, "LC-ωPBE-D3(BJ)": 97.1, "ωB97M-V in C-PCM": 56.5}, "energy_without_thermal_terms_by_ωB97M-V_kJ_per_mol": -8.2, "centre": "Ge2", "centre's_charge": 0.41, "centre's_neighbours": [{"atoms": "Ge2–Si4", "group": "SiH₃(O), which leaves", "length_ang": 3.907, "bond_order": 0.05, "charge": 1.01}, {"atoms": "Ge2–O1", "group": "OH", "length_ang": 1.964, "bond_order": 0.6, "charge": -0.82, "hydrogen_bonds_accepted": 2, "angle_from_the_leaving_atom": 92}, {"atoms": "Ge2–O3", "group": "OH", "length_ang": 1.921, "bond_order": 0.69, "charge": -0.94, "hydrogen_bonds_accepted": 0, "angle_from_the_leaving_atom": 88}, {"atoms": "Ge2–H12", "group": "H", "length_ang": 1.62, "bond_order": 0.92, "charge": -0.19, "angle_from_the_leaving_atom": 174}]}, {"point": "intermediate 5", "what": "an intermediate with the bond broken and nothing in its place", "molecules": "GeH₃O₂⁻ + SiH₄O + H₂O₂ + HF + 2 H₂O", "free_energy_at_25_C_kJ_per_mol": {"ωB97M-V": 34.1, "PBE0-D3(BJ)": 42.2, "r²SCAN-D4": 31.7, "LC-ωPBE-D3(BJ)": 65.8, "ωB97M-V in C-PCM": 12.8}, "energy_without_thermal_terms_by_ωB97M-V_kJ_per_mol": -43.9, "centre": "Ge2", "centre's_charge": 0.44, "centre's_neighbours": [{"atoms": "Ge2–Si4", "group": "SiH₃(O), which leaves", "length_ang": 5.238, "bond_order": 0, "charge": 1.03}, {"atoms": "Ge2–O1", "group": "OH", "length_ang": 1.959, "bond_order": 0.61, "charge": -0.77, "hydrogen_bonds_accepted": 2, "angle_from_the_leaving_atom": 75}, {"atoms": "Ge2–O3", "group": "OH", "length_ang": 1.982, "bond_order": 0.59, "charge": -0.8, "hydrogen_bonds_accepted": 2, "angle_from_the_leaving_atom": 32}, {"atoms": "Ge2–H12", "group": "H", "length_ang": 1.619, "bond_order": 0.93, "charge": -0.19, "angle_from_the_leaving_atom": 120}]}, {"point": "saddle 3", "what": "Between the two ends of its descents, H13 moves from F7 to O8, H20 moves from O6 to O1 and H22 moves from O8 to O6.", "unstable_mode_per_cm": "888i", "that_mode_mostly_changes": ["O8–H22", "O6–H22", "F7–H13", "O8–H13"], "free_energy_at_25_C_kJ_per_mol": {"ωB97M-V": 82.7, "PBE0-D3(BJ)": 88.6, "r²SCAN-D4": 77.6, "LC-ωPBE-D3(BJ)": 110.4, "ωB97M-V in C-PCM": 72.8}, "energy_without_thermal_terms_by_ωB97M-V_kJ_per_mol": 25.4, "centre": "Ge2", "centre's_charge": 0.47, "centre's_neighbours": [{"atoms": "Ge2–Si4", "group": "SiH₃(O), which leaves", "length_ang": 5.293, "bond_order": 0, "charge": 1.04}, {"atoms": "Ge2–O1", "group": "OH₂", "length_ang": 2.202, "bond_order": 0.36, "charge": -0.67, "hydrogen_bonds_accepted": 1, "angle_from_the_leaving_atom": 34}, {"atoms": "Ge2–O3", "group": "OH", "length_ang": 1.872, "bond_order": 0.79, "charge": -0.92, "hydrogen_bonds_accepted": 0, "angle_from_the_leaving_atom": 73}, {"atoms": "Ge2–H12", "group": "H", "length_ang": 1.614, "bond_order": 0.94, "charge": -0.18, "angle_from_the_leaving_atom": 61}], "other_changing_bonds": [{"atoms": "O1–H20", "length_ang": 1.031, "bond_order": 0.65}, {"atoms": "O6–H20", "length_ang": 1.527, "bond_order": 0.19}, {"atoms": "O6–H22", "length_ang": 1.187, "bond_order": 0.45}, {"atoms": "F7–H13", "length_ang": 1.179, "bond_order": 0.37}, {"atoms": "O8–H13", "length_ang": 1.172, "bond_order": 0.47}, {"atoms": "O8–H22", "length_ang": 1.231, "bond_order": 0.41}]}, {"point": "intermediate 6", "what": "an intermediate with the bond broken and nothing in its place", "molecules": "GeH₄O₂ + SiH₄O + H₂O₂ + F⁻ + 2 H₂O", "free_energy_at_25_C_kJ_per_mol": {"ωB97M-V": 23.9, "PBE0-D3(BJ)": 34.9, "r²SCAN-D4": 24.5, "LC-ωPBE-D3(BJ)": 56.6, "ωB97M-V in C-PCM": 9.7}, "energy_without_thermal_terms_by_ωB97M-V_kJ_per_mol": -56.4, "centre": "Ge2", "centre's_charge": 0.46, "centre's_neighbours": [{"atoms": "Ge2–Si4", "group": "SiH₃(O), which leaves", "length_ang": 4.5, "bond_order": 0, "charge": 1.03}, {"atoms": "Ge2–O1", "group": "OH", "length_ang": 1.903, "bond_order": 0.72, "charge": -0.85, "hydrogen_bonds_accepted": 1, "angle_from_the_leaving_atom": 92}, {"atoms": "Ge2–O3", "group": "OH₂", "length_ang": 2.118, "bond_order": 0.44, "charge": -0.68, "hydrogen_bonds_accepted": 1, "angle_from_the_leaving_atom": 61}, {"atoms": "Ge2–H12", "group": "H", "length_ang": 1.615, "bond_order": 0.94, "charge": -0.18, "angle_from_the_leaving_atom": 148}]}, {"point": "saddle 4", "what": "Between the two ends of its descents, Ge2–O6 forms, O5–O6 breaks, H11 moves from O1 to F7 and H22 moves from O6 to O5.", "unstable_mode_per_cm": "518i", "that_mode_mostly_changes": ["O5–O6", "Ge2–O6"], "free_energy_at_25_C_kJ_per_mol": {"ωB97M-V": 93.9, "PBE0-D3(BJ)": 86.9, "r²SCAN-D4": 46.1, "LC-ωPBE-D3(BJ)": 140.4, "ωB97M-V in C-PCM": 75.8}, "energy_without_thermal_terms_by_ωB97M-V_kJ_per_mol": 20.9, "centre": "Ge2", "centre's_charge": 0.58, "centre's_neighbours": [{"atoms": "Ge2–Si4", "group": "SiH₃(O), which leaves", "length_ang": 5.063, "bond_order": 0, "charge": 1.03}, {"atoms": "Ge2–O1", "group": "OH₂", "length_ang": 1.992, "bond_order": 0.53, "charge": -0.73, "hydrogen_bonds_accepted": 0, "angle_from_the_leaving_atom": 83}, {"atoms": "Ge2–O3", "group": "OH", "length_ang": 1.903, "bond_order": 0.67, "charge": -0.83, "hydrogen_bonds_accepted": 1, "angle_from_the_leaving_atom": 35}, {"atoms": "Ge2–O6", "group": "OH(O)", "length_ang": 2.369, "bond_order": 0.28, "charge": -0.44, "hydrogen_bonds_accepted": 0, "angle_from_the_leaving_atom": 55}, {"atoms": "Ge2–H12", "group": "H", "length_ang": 1.608, "bond_order": 0.88, "charge": -0.18, "angle_from_the_leaving_atom": 128}], "other_changing_bonds": [{"atoms": "O1–H11", "length_ang": 1.089, "bond_order": 0.56}, {"atoms": "O5–O6", "length_ang": 1.664, "bond_order": 0.79}, {"atoms": "O5–H22", "length_ang": 2.037, "bond_order": 0}, {"atoms": "F7–H11", "length_ang": 1.297, "bond_order": 0.28}]}, "the products' complex"], "barrier_at_25_C_kJ_per_mol": {"ωB97M-V": 93.9, "PBE0-D3(BJ)": 88.6, "r²SCAN-D4": 77.6, "LC-ωPBE-D3(BJ)": 140.4, "ωB97M-V in C-PCM": 75.8}}, "net_reaction": {"about": "That bond's reaction with the neutral reagent, between separate molecules in the continuum with no explicit water, each at 1 mol/L but for water, which is pure. The path's own products may differ from these, as by taking up water. Against eight measured equilibria, ωB97M-V's net reactions are 28 kJ/mol (109%) too favourable for the four in which HF replaces a borate's OH, and 6 (47%) off on average for the rest.", "smiles": "OO + [OH][GeH]([OH])[SiH3] >> O + [OH][GeH]([OH])[O][SiH3]", "free_energy_at_25_C_kJ_per_mol": {"ωB97M-V": -454.6, "PBE0-D3(BJ)": -434.6, "r²SCAN-D4": -447.9, "LC-ωPBE-D3(BJ)": -448.9, "CCSD(T)": -464.0, "ωB97M-V in C-PCM": -454.0}, "energy_without_thermal_terms_by_ωB97M-V_kJ_per_mol": -469.9}, "other_saddles_or_held_points": {"about": "These are the structures' own B3LYP-D4 energies, with no thermal terms, above the reactants' complex. None is on the paths above.", "list": [{"between": ["an intermediate with the bond whole", "an intermediate with the bond whole"], "is_a_saddle": true, "energy_kJ_per_mol": 48.5, "changing_bonds_ang": ["Ge–Si 2.59", "Si–O 1.91", "F–H 1.21", "O–H 1.15"]}, {"between": ["intermediate 1", "an adduct"], "is_a_saddle": true, "energy_kJ_per_mol": 49.4, "changing_bonds_ang": ["Ge–F 2.71", "Si–F 2.40"]}, {"between": ["intermediate 5", "an intermediate with the bond whole"], "is_a_saddle": false, "energy_kJ_per_mol": 56.7, "changing_bonds_ang": ["Ge–Si 3.91"]}, {"between": ["the products' complex", "an intermediate with the bond broken and nothing in its place"], "is_a_saddle": true, "energy_kJ_per_mol": 57.8, "changing_bonds_ang": ["O–H 1.06", "Ge–O 2.46", "O–O 1.60", "F–H 1.36"]}, {"between": ["the reactants' complex", "an intermediate with the bond whole"], "is_a_saddle": true, "energy_kJ_per_mol": 61.2, "changing_bonds_ang": ["Si–O 2.29", "O–H 1.49", "F–H 1.18", "O–H 1.04", "O–H 1.17"]}, {"between": ["the reactants' complex", "an intermediate with the bond whole"], "is_a_saddle": true, "energy_kJ_per_mol": 70.6, "changing_bonds_ang": ["Si–O 2.28", "F–H 1.28", "O–H 1.10"]}, {"between": ["an intermediate with the bond broken and nothing in its place", "an adduct"], "is_a_saddle": true, "energy_kJ_per_mol": 98.3, "changing_bonds_ang": ["O–H 1.33", "Ge–Si 2.44", "Ge–O 2.14", "Si–O 2.23", "F–H 1.05"]}, {"between": ["the products' complex", "an adduct"], "is_a_saddle": true, "energy_kJ_per_mol": 99.0, "changing_bonds_ang": ["Ge–Si 2.44", "Si–O 2.21", "O–O 1.52"]}]}, "starts_in_the_search": 14299, "series": ["Ge–SiH₃, with H or OH on the centre, in which what changes is the number of OH groups on the centre", "GeH(OH)₂–SiH₃ with each etchant"], "structures_ang": {"the separate cluster": ["O 0.679 1.794 0.522", "Ge 0.283 0.341 -0.503", "O 1.785 -0.688 -0.559", "Si -1.330 -0.910 0.736", "H 1.128 2.487 0.011", "H -0.002 0.835 -1.933", "H 2.411 -0.379 -1.233", "H -2.564 -0.099 0.873", "H -1.626 -2.170 0.012", "H -0.765 -1.211 2.075"], "the reactants' complex": ["O -0.716 0.938 -1.040", "Ge -1.661 -0.481 -0.412", "O -0.455 -1.600 0.367", "Si -3.271 0.258 1.205", "O 3.015 1.275 -0.196", "O 3.330 0.006 0.420", "F 0.772 1.864 0.862", "O 0.471 -0.134 2.487", "O 1.009 0.185 -2.997", "O 1.888 -1.663 -1.115", "H -0.165 1.350 -0.310", "H -2.136 -1.225 -1.668", "H -0.119 -1.183 1.202", "H -4.296 1.089 0.526", "H -2.577 1.064 2.240", "H -3.917 -0.921 1.833", "H 2.138 1.525 0.238", "H 2.828 -0.644 -0.152", "H 0.578 0.682 1.919", "H -0.239 0.080 3.110", "H 0.482 -0.174 -3.726", "H 0.345 0.508 -2.332", "H 1.054 -1.719 -0.589", "H 1.642 -1.081 -1.872"], "saddle 1": ["O 0.396 1.883 -0.967", "Ge 0.073 1.729 0.826", "O 0.772 0.114 1.310", "Si -2.247 1.812 1.417", "O 2.072 -2.335 -1.558", "O 1.532 -3.266 -0.595", "F -2.917 1.310 -1.183", "O 3.107 -0.464 0.070", "O -0.667 -1.862 0.055", "O -1.160 -0.243 -1.961", "H 1.338 2.047 -1.136", "H 1.021 2.723 1.526", "H 0.216 -0.632 0.973", "H -2.102 2.073 2.885", "H -2.917 0.502 1.304", "H -2.968 2.975 0.865", "H 2.512 -1.652 -0.977", "H 0.669 -2.834 -0.345", "H 2.292 -0.226 0.588", "H 3.725 -0.833 0.719", "H -1.483 -2.255 0.400", "H -0.932 -1.289 -0.732", "H -0.397 0.354 -1.824", "H -1.936 0.368 -1.662"], "intermediate 1": ["O -0.671 -1.005 -0.906", "Ge 0.391 0.496 -1.487", "O 1.340 0.715 0.128", "Si -1.199 2.594 -2.265", "O 2.456 -1.011 1.737", "O 1.633 -2.198 1.749", "F -2.213 3.894 -2.719", "O -0.481 1.608 2.136", "O 0.933 -3.234 -0.797", "O -0.835 -1.106 1.765", "H -1.560 -0.953 -1.291", "H 1.549 -0.343 -2.177", "H 0.785 1.192 0.780", "H -1.735 2.421 -0.895", "H -1.640 1.652 -3.320", "H 0.087 3.307 -2.440", "H 2.027 -0.412 1.040", "H 0.715 -1.847 1.913", "H -0.045 1.776 2.985", "H -0.693 0.645 2.145", "H 0.288 -2.505 -0.955", "H 1.328 -2.973 0.060", "H -0.859 -1.087 0.765", "H -1.603 -1.626 2.046"], "held point 1": ["O -0.175 -1.006 -1.262", "Ge 1.327 0.155 -1.796", "O 1.976 0.375 0.001", "Si -2.162 2.670 -1.577", "O 2.301 -1.265 1.978", "O 1.216 -2.221 1.947", "F -3.492 3.604 -1.414", "O 0.091 1.972 1.539", "O 0.719 -3.480 -0.554", "O -0.844 -0.610 1.280", "H -0.943 -0.798 -1.816", "H 2.340 -1.088 -2.015", "H 1.463 1.078 0.448", "H -2.123 2.222 -2.984", "H -1.001 3.515 -1.237", "H -2.315 1.536 -0.644", "H 2.166 -0.695 1.143", "H 0.403 -1.651 1.857", "H 0.461 2.071 2.428", "H -0.339 1.084 1.541", "H 0.338 -2.646 -0.925", "H 1.022 -3.187 0.330", "H -0.666 -0.752 0.301", "H -1.761 -0.882 1.432"], "intermediate 2": ["O 1.567 1.760 0.310", "Ge 2.715 0.268 -0.115", "O 1.453 -0.699 -1.231", "Si -0.953 -3.007 1.864", "O -0.724 0.397 1.656", "O -0.039 -0.725 2.243", "F -1.569 -4.537 1.693", "O -1.725 1.954 -2.199", "O 0.720 3.092 -1.819", "O -1.155 -0.378 -0.797", "H -2.369 2.522 -1.750", "H 2.236 -0.600 1.197", "H 1.694 -0.568 -2.160", "H -2.167 -2.182 1.996", "H -0.192 -2.823 0.616", "H -0.127 -3.127 3.080", "H 1.317 2.858 -2.545", "H -0.852 2.413 -2.084", "H 0.775 1.470 0.799", "H 0.882 -0.663 1.862", "H 1.067 2.587 -1.022", "H -0.960 0.072 0.721", "H -1.408 0.435 -1.296", "H -0.188 -0.519 -1.017"], "held point 2": ["O 0.168 0.217 -1.469", "Ge -0.818 1.697 -2.243", "O -1.934 2.015 -0.664", "Si 1.550 -2.538 1.386", "O -1.493 0.252 1.189", "O -1.210 -0.903 0.365", "F 2.836 -3.421 1.876", "O -3.369 -1.117 -1.384", "O 0.952 1.287 2.092", "O 2.519 1.321 -0.279", "H 1.013 0.557 -1.111", "H -1.920 0.667 -2.849", "H -1.735 0.965 0.499", "H 2.087 -1.433 0.570", "H 0.696 -3.448 0.597", "H 0.878 -2.061 2.610", "H 0.102 0.900 1.785", "H -2.673 -1.127 -0.689", "H -0.592 -0.512 -0.362", "H -3.007 -0.478 -2.028", "H -1.681 2.870 -0.287", "H 1.515 1.309 1.292", "H 2.783 2.189 -0.621", "H 3.333 0.793 -0.275"], "intermediate 3": ["O -0.888 0.964 -2.091", "Ge 0.619 2.071 -1.725", "O 0.731 1.538 0.304", "Si 2.135 -1.893 1.245", "O -0.579 -1.437 1.106", "O 0.652 -1.079 0.417", "F 3.609 -2.572 1.887", "O -2.348 0.315 -0.016", "O 0.188 -1.656 -2.194", "O -1.483 2.264 1.642", "H -0.550 0.075 -2.331", "H -0.323 3.308 -1.297", "H -0.049 1.865 0.835", "H 1.534 -3.236 1.020", "H 1.812 -1.206 2.525", "H 2.872 -1.187 0.157", "H 1.048 -1.702 -2.638", "H -3.223 0.004 -0.289", "H -1.858 0.586 -0.856", "H -1.240 -0.823 0.688", "H 0.728 0.531 0.390", "H 0.406 -1.496 -1.238", "H -2.001 1.624 1.093", "H -1.792 3.142 1.368"], "held point 3": ["O -2.341 -0.416 -0.451", "Ge -1.872 -1.764 -1.773", "O -0.599 -2.695 -0.541", "Si 2.347 -0.313 0.172", "O 1.273 1.064 2.024", "O 2.468 1.040 1.189", "F 1.551 -3.050 -1.449", "O -0.844 -0.960 1.748", "O -0.096 3.044 1.010", "O -1.439 2.018 -1.087", "H -1.422 -0.614 1.022", "H -0.700 -0.815 -2.369", "H 0.555 -2.875 -1.019", "H 1.168 -0.151 -0.700", "H 2.252 -1.527 1.006", "H 3.618 -0.254 -0.583", "H -0.576 2.685 0.213", "H -0.147 -0.288 1.869", "H -3.274 -0.508 -0.209", "H 0.767 1.853 1.637", "H -0.509 -2.197 0.299", "H 0.467 3.757 0.671", "H -1.806 1.120 -0.849", "H -0.842 1.846 -1.831"], "intermediate 4": ["O 2.053 -2.791 0.568", "Ge 2.600 -1.890 -1.050", "O 1.640 -0.209 -0.667", "Si -0.888 3.632 -0.171", "O -1.763 1.734 1.270", "O -1.633 2.110 -0.131", "F -1.870 -2.045 -0.979", "O -0.767 -0.042 -1.652", "O -0.493 -2.577 1.385", "O 0.205 0.081 1.629", "H 2.723 -2.670 1.257", "H 1.309 -2.499 -1.812", "H 2.242 0.541 -0.785", "H 0.457 3.545 0.438", "H -1.727 4.614 0.551", "H -0.823 3.920 -1.620", "H -0.997 1.069 1.388", "H -1.154 0.710 -1.151", "H -1.385 -1.156 -1.278", "H 0.191 -0.085 -1.328", "H 0.449 -2.713 1.084", "H -1.009 -2.485 0.559", "H -0.144 -0.843 1.674", "H 0.784 0.048 0.822"], "saddle 2": ["O 1.251 -1.761 0.794", "Ge 2.156 -0.099 0.645", "O 2.161 0.096 -1.250", "Si 0.548 1.970 1.865", "O -1.306 1.783 -0.166", "O 0.015 1.210 0.421", "F -1.218 -1.480 -2.737", "O -0.149 0.609 -2.401", "O -1.268 -2.195 -0.066", "O -2.852 -0.191 0.810", "H 1.827 -2.509 0.573", "H 3.644 -0.672 0.776", "H 2.749 -0.535 -1.693", "H 0.603 1.146 3.100", "H -0.600 2.903 2.098", "H 1.736 2.857 1.778", "H -1.943 1.103 0.195", "H -0.653 1.085 -1.695", "H -0.740 -0.532 -2.596", "H 0.750 0.410 -1.984", "H -1.253 -2.021 -1.030", "H -0.335 -2.030 0.238", "H -2.277 -0.961 0.547", "H -2.844 -0.186 1.779"], "the products' complex": ["O -2.275 -0.417 1.063", "Ge -0.805 -0.433 2.067", "O -0.001 1.145 2.115", "Si 0.291 -3.145 0.825", "O -0.080 -0.945 -2.637", "O 0.370 -1.550 1.256", "F 0.314 2.186 -0.241", "O 1.708 -0.009 -0.759", "O 1.090 4.623 -0.787", "O -1.741 0.862 -1.260", "H -2.119 0.030 0.183", "H -1.124 -0.925 3.469", "H 0.116 1.566 1.214", "H 1.678 -3.657 0.732", "H -0.468 -3.919 1.839", "H -0.376 -3.292 -0.493", "H -0.291 -1.858 -2.387", "H 1.388 -0.549 -0.009", "H 0.811 3.696 -0.562", "H 1.262 0.863 -0.613", "H 0.634 -0.669 -2.009", "H 1.899 4.767 -0.276", "H -1.006 1.433 -0.919", "H -1.274 0.197 -1.814"], "held point 4": ["O -1.307 1.105 1.924", "Ge -2.434 1.803 0.475", "O -1.455 3.437 0.226", "Si -0.181 0.183 -2.275", "O -1.139 -1.439 2.559", "O -1.073 -2.067 1.261", "F 2.458 -2.311 -1.833", "O 1.615 -1.883 0.797", "O 1.352 0.926 1.204", "O 1.175 -0.545 -2.969", "H -1.364 1.651 2.723", "H -3.458 2.536 1.494", "H -0.821 3.299 -0.494", "H -1.279 0.222 -3.268", "H -0.494 -0.706 -1.146", "H 0.164 1.554 -1.843", "H -1.240 -0.461 2.327", "H -0.101 -2.052 1.062", "H 1.947 -2.108 -0.095", "H 2.177 -2.372 1.417", "H 0.399 1.012 1.452", "H 1.483 -0.034 1.069", "H 1.608 -0.147 -3.743", "H 1.967 -1.605 -2.325"], "intermediate 5": ["O 0.926 -1.257 -1.365", "Ge 1.846 0.422 -1.778", "O 1.141 1.258 -0.124", "Si -2.351 1.816 1.030", "O 2.363 0.236 1.970", "O 1.234 -0.065 2.823", "F 2.019 -3.320 -1.892", "O -1.756 -0.836 -2.010", "O -1.385 0.737 0.231", "O -0.152 -1.662 1.147", "H 1.541 -2.423 -1.678", "H 3.173 -0.143 -1.042", "H -1.877 -0.267 -2.785", "H -2.347 3.139 0.355", "H -3.720 1.253 1.019", "H -1.897 1.999 2.433", "H 1.930 0.698 1.186", "H -0.402 0.962 0.097", "H 1.193 2.223 -0.215", "H 0.018 -1.223 -1.744", "H 0.731 -0.736 2.280", "H 0.361 -1.605 0.303", "H -1.749 -0.219 -1.241", "H -0.842 -0.986 0.997"], "saddle 3": ["O -0.629 -0.635 1.766", "Ge 1.046 -1.835 2.544", "O 2.020 -1.564 0.968", "Si -0.424 2.861 0.595", "O -1.906 -0.626 -1.348", "O -0.606 -0.881 -0.779", "F -0.178 1.853 -3.595", "O 0.940 0.419 -2.106", "O -0.475 2.080 2.051", "O 0.623 -3.321 -0.919", "H -1.479 -0.978 2.090", "H 1.642 -0.489 3.205", "H 0.384 1.145 -2.838", "H 0.905 2.720 -0.054", "H -0.683 4.292 0.873", "H -1.458 2.330 -0.332", "H -2.131 0.256 -0.998", "H -0.515 1.093 2.024", "H 1.754 -2.248 0.323", "H -0.653 -0.732 0.740", "H 0.155 -3.955 -0.355", "H 0.152 -0.228 -1.417", "H 1.469 0.964 -1.505", "H 0.044 -2.521 -0.932"], "intermediate 6": ["O -0.162 1.028 1.935", "Ge -1.463 1.314 0.575", "O -0.294 0.417 -0.947", "Si -1.837 -3.108 -0.174", "O 2.259 -1.060 1.417", "O 0.881 -1.341 1.744", "F 2.147 0.612 -0.548", "O 2.133 2.519 1.253", "O -0.455 -2.211 -0.363", "O -1.185 1.578 -3.348", "H 0.465 -0.418 1.886", "H -0.843 2.729 0.105", "H 1.861 3.350 0.836", "H -2.704 -2.533 0.885", "H -2.539 -3.074 -1.477", "H -1.512 -4.512 0.184", "H 2.205 -0.456 0.613", "H -0.434 -0.563 -0.895", "H 0.719 0.541 -0.814", "H 0.613 1.622 1.815", "H -1.280 2.515 -3.122", "H 0.083 -1.975 0.451", "H 2.200 1.866 0.508", "H -0.861 1.161 -2.520"], "saddle 4": ["O -0.063 2.059 0.984", "Ge -1.197 0.911 2.152", "O -0.207 -0.691 1.882", "Si 0.035 -2.675 -1.202", "O -2.871 0.149 -1.383", "O -2.449 0.403 0.206", "F 2.287 2.000 1.386", "O 3.032 0.005 -0.196", "O 0.459 -1.217 -0.545", "O -0.232 1.190 -1.621", "H 1.007 2.039 1.181", "H -0.364 1.401 3.437", "H 2.193 -0.464 -0.374", "H -1.377 -3.005 -0.888", "H 0.903 -3.765 -0.687", "H 0.213 -2.557 -2.668", "H -2.052 0.551 -1.744", "H 0.188 -1.022 0.421", "H 0.606 -0.707 2.411", "H -0.178 1.843 0.023", "H 0.112 0.303 -1.355", "H -3.209 0.962 0.454", "H 2.771 0.752 0.401", "H 0.394 1.535 -2.275"]}, "run_times": ["search by a learned potential (OrbMol-v2) plus a model of solvation, 3 runs (24 atoms): 284 to 755 s each on 32 vCPUs (AMD EPYC, Intel Xeon).", "convergence of saddles, with the descents to their ends, by B3LYP-D4 in C-PCM water, in PySCF, 14 runs (24 atoms): 187 to 2,637 s each on 8 vCPUs (AMD EPYC, Intel Xeon).", "relaxation of the lowest candidates by B3LYP-D4 in C-PCM water, in PySCF, 8 runs (24 atoms): 272 to 571 s each on 8 vCPUs (AMD EPYC, Intel Xeon).", "vibrations by B3LYP-D4 in C-PCM water, in PySCF, 16 runs (24 atoms): 592 to 1,197 s each on 16 vCPUs (AMD EPYC, Intel Xeon).", "def2-TZVPD single points in PySCF, in four functionals in SMD water, and in ωB97M-V also in C-PCM and a vacuum, 22 runs (3 to 24 atoms): 18 to 1,460 s each on 4 vCPUs (AMD EPYC, Intel Xeon).", "search by a learned potential (OrbMol-v2) plus a model of solvation, 3 runs (3 to 10 atoms): 10 to 291 s each on 4 vCPUs (AMD EPYC).", "relaxation of the lowest candidates by B3LYP-D4 in C-PCM water, in PySCF, 5 runs (3 to 14 atoms): 17 to 201 s each on 4 vCPUs (AMD EPYC, Intel Xeon).", "vibrations by B3LYP-D4 in C-PCM water, in PySCF, 5 runs (3 to 14 atoms): 7 to 247 s each on 4 vCPUs (AMD EPYC, Intel Xeon).", "search by a learned potential (OrbMol-v2) plus a model of solvation, 3 runs (11 to 14 atoms): 62 to 355 s each on 16 vCPUs (AMD EPYC, Intel Xeon)."]}